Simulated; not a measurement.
{"formula": "MgNiIr2B", "space_group": "P4/mmm", "property": "plasma frequency and Fermi velocity", "method": {"name": "r²SCAN", "program": "The DFT code and BoltzTraP2 26.3.1", "known_error": "In our tests on 28 metals, its plasma frequencies missed the measured ones by 13% in the median and were mostly too high, most of all in the magnets Fe and FeSn, at 1.7 and 2.6 times the measured."}, "notes": ["BoltzTraP2 interpolated the bands from 693 irreducible k-points. The sums over the Fermi surface are at 300 K, without spin–orbit coupling. The plasma frequency is Drude's, unscreened. All electrons are taken to have one mean free path λ, which isn't calculated. Correlations that make electrons heavier are left out.", "These are the figures of the magnetic order that is given, and can change much with that order.", "The remaining notes are on the crystal's structure and ground state.", "r²SCAN can give a metal moments that are too large, or that the real one lacks, and can choose the wrong order."], "structure": {"cell": {"a": 4.084, "c": 3.869}, "sites": [["Mg", "1a", 0, 0, 0], ["Ni", "1c", 0.5, 0.5, 0], ["Ir", "2e", 0, 0.5, 0.5], ["B", "1d", 0.5, 0.5, 0.5]], "relaxed_in": "r²SCAN", "starting_structure": "a calculated one from the Alexandria database"}, "values": {"plasma_frequency_eV": 3.37, "rms_fermi_velocity_1e5_m_per_s": 4.38, "resistivity_times_mean_free_path_1e-16_ohm_m2": 20.2, "lowest_plasma_frequency_eV": 3.2, "highest_plasma_frequency_eV": 3.45, "resistivity_times_mean_free_path_along_best_axis_1e-16_ohm_m2": 20.0, "resistivity_times_mean_free_path_along_worst_axis_1e-16_ohm_m2": 20.8, "spin_polarisation_of_current_percent": -48}, "ground_state": {"method": "r²SCAN", "program": "dft", "energy_above_hull_meV_per_atom": 99, "magnetic_order": "ferromagnetic"}, "notes_on_the_results": {"notes": ["The plasma frequency is 3.45 eV in the ab plane and 3.20 along c, with a root mean square of 3.37.", "The resistivity times λ is 20.0 × 10⁻¹⁶ Ω m² in the ab plane and 20.8 along c, with a harmonic mean of 20.2.", "The mean plasma frequency is 1.71 eV for the majority spin and 2.90 eV for the minority spin, which add in squares. In these sums the two spins have 0.05 and 0.24 states per eV and atom, with root-mean-square velocities of 5.18 and 4.17 × 10⁵ m/s. With one relaxation time, the current's spin polarisation is 48%, in favour of the minority spin."]}, "run_times": {"this_property": ["r²SCAN single point with band energies (5 atoms, 1,296 k-points, bands at 115 k-points, spin-polarised): 15 s on 4 vCPUs (AMD EPYC).", "r²SCAN single point with band energies, 4 runs (5 atoms, 1,296 k-points, spin-polarised): from 7 s (bands at 294 k-points) to 12 s (bands at 320 k-points) on 16 vCPUs (AMD EPYC), summing to 39 s.", "BoltzTraP2, band interpolation and Boltzmann transport, 3 runs (5 atoms): from 8 s (7 bands, 294 irreducible k-points) to 12 s (8 bands, 693 irreducible k-points) on 4 vCPUs (Intel Xeon), summing to 29 s.", "Together these used 13 vCPU-minutes."]}}